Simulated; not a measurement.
{"formula": "Hf2AsTe2", "space_group": "R-3m", "property": "electric field gradients and quadrupole couplings", "method": {"name": "r²SCAN+rVV10", "program": "dft", "known_error": "In our tests on 74 crystals, 83 quadrupole couplings of various elements lay typically 10% from the measured ones, and within 25% four times in five, though small ones can be far off."}, "notes": ["The gradients are for atoms at rest. Vzz is the tensor's principal value of largest size. A coupling is the size of eQVzz/h, for the isotope's tabulated quadrupole moment Q (Stone, IAEA, INDC(NDS)-0833, 2021).", "Spin–orbit coupling is left out, which can move the gradients at and beside Hf and Te. In our tests it moved some heavy elements' by next to nothing, and Bi's in Bi₂Se₃ by over half."], "caution": "Some of these results are doubtful; see the notes after them.", "structure": {"cell": {"a": 3.876, "c": 29.724}, "sites": [["Hf", "6c", 0, 0, 0.3839], ["As", "3a", 0, 0, 0], ["Te", "6c", 0, 0, 0.2221]], "relaxed_in": "r²SCAN+rVV10", "starting_structure": "a calculated one, made by putting other elements into a structure from the Materials Project or the Crystallography Open Database and relaxing it with the learned potential PET-OMat"}, "values": {"sites": {"Hf": {"Vzz_1e21_V_per_m2": -6.19, "asymmetry": 0.0, "isotope": "177Hf", "quadrupole_coupling_size_MHz": 504, "highest_NQR_line_MHz": 108}, "As": {"Vzz_1e21_V_per_m2": -2.02, "asymmetry": 0.0, "Vzz_axis": "along c", "isotope": "75As", "quadrupole_coupling_size_MHz": 15.2, "highest_NQR_line_MHz": 7.58}, "Te": {"Vzz_1e21_V_per_m2": -2.48, "asymmetry": 0.0}}}, "ground_state": {"method": "r²SCAN+rVV10", "program": "dft", "energy_above_hull_meV_per_atom": 0, "magnetic_order": "none"}, "notes_on_the_results": {"notes": ["By Löwdin's projections, As's p orbital along the axis of Vzz holds 1.32 electrons, and the two across it 1.31 each on average. These counts move charge from anions to cations, so they compare only between sites with like neighbours, and to about 0.03 electron. In our tests an imbalance of under 0.2 electron followed the gradient poorly.", "At Hf and Te, a coarser mesh of k-points may change the gradient by up to a quarter, or by 0.04 × 10²¹ V/m² where it is small."]}, "run_times": {"this_property": ["r²SCAN+rVV10 single point with electric field gradients, 2 runs (5 atoms): 10 s (2,000 k-points) and 15 s (3,456 k-points) on 16 vCPUs (AMD EPYC).", "r²SCAN+rVV10 single point (5 atoms, 784 k-points): 21 s on 4 vCPUs (AMD EPYC).", "Together these used 8.1 vCPU-minutes."]}}